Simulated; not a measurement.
{"what": "The passage of one Fe atom through monolayer h-BN with a six-atom hole (one ring).", "series": ["Metals through monolayer h-BN with a six-atom hole (one ring) (the metal changes)", "Fe through openings in monolayer h-BN (the opening changes)", "Fe through sheets with a six-atom hole (one ring) (the sheet changes)"], "method": "Plane-wave PAW DFT in our DFT code, with a smooth cutoff about 510 eV, Gaussian smearing of 0.01 eV, a dipole correction and a search for lower electronic states at each minimum and top. Structures, and every value that names no other method, are from r²SCAN+rVV10 on Γ alone, at its own lattice constant. The values of HSE06+rVV10, rev-vdW-DF2, RPBE are single points at those structures, and not their own minima or saddles. HSE06's rVV10 has our DFT code's own fitted damping. RPBE has no dispersion. The periodic cell is neutral, with one guest, and the sheet free-standing, with no substrate, metal film or field. Energies are static, with no zero-point or thermal terms, and with collinear spin and no spin–orbit coupling.", "search": "The learned potential PET-MAD-S 1.6 proposed the structures: it dropped the atom on up to ten spots of each face (or of one, where they're alike) and put it at 16 random places in the sheet, all within 3.5 Å of the defect's middle. The minima and tops given here were then relaxed in r²SCAN+rVV10, with every atom free and the cell fixed, the tops by a climbing elastic band. The atom was also dropped into the widest channel in r²SCAN+rVV10 itself. The path is the lowest over all those hops, which may be joined through copies by symmetry. Hops that looked far lower than the highest weren't climbed. No path was tried on which the atom stays behind in place of one of the sheet's, so a lower route may exist.", "lab_check": "The barriers are unchecked, as we found no measured one for a metal's passage through a known opening. Against related measurements, mostly on supported sheets or bulk crystals, r²SCAN+rVV10 missed two of our marks. Taking a top under the free atom's energy plus 0.3 eV as passable, it gave 4 of 5 reported outcomes (3 of them inferred with DFT's help), but not the only one that was blocked, Au at bilayer silica. For K on graphene it gave a binding 46% (0.46 eV) stronger, and a height just over 7% lower, than those on graphite, against marks of 25% and 7%. It met our marks on 6 bond lengths in graphene's holes (1.2% off on average; 4 are EXAFS fits of N-doped carbon powders) and on adatoms' sites and magnetism (5 of 6 right, but not Co's site).", "known_errors": "The search can miss a lower path or minimum. A second one, with other random starts and twice the effort, moved 5 of 58 random cases' barriers by over 0.1 eV: one down by 0.4 eV (53%), and four up by 8 to 14%. Another learned potential led DFT to a barrier over 0.1 eV lower in 2 of 27 (by 4 to 5%), and to such a deeper minimum in 1 of 28 (by 7% of its binding). Cells about twice as large moved 10 barriers by 0.05 eV on average (1.5% of their mean, but 45% of the smallest), and their binding energies by up to 7%, though the cases that depend most on the k-mesh weren't among them. In 4 cases VASP, on the same structures, differed by up to 0.02 eV in the barrier (at most 8%) and up to 0.13 eV in the binding energy (29% of that one).", "definitions": "A minimum counts if the guest has pulled none of the sheet's atoms from its place and lies within 4.3 Å of the defect's axis, or else only where no other was found. A landing is the lowest such one that an atom dropped from that side relaxed into, which can lie within the sheet, or at which the proposed paths stopped at over 0.5 Å from the middle on that side, if the way from there has the same top. A barrier is the path's top over that landing, so it leaves out the energy to get away again afterwards. The binding energy is the free atom's and the empty sheet's, less that of the deepest minimum that counts, which needn't lie on the path. A height is over the sheet's middle plane, as that lies about the atom. The solid metal is bcc Fe.", "empty_sheet": {"cell": "B33N33", "unstrained_lattice_constant_A": 2.499, "faces_are_alike": true, "widest_straight_channel_radius_to_the_nuclei_A": 2.84, "buckling_A": 0.01, "cell_moment_muB": {"r²SCAN+rVV10": 0.0, "HSE06+rVV10": 0.0, "rev-vdW-DF2": 0.0, "RPBE": 0.0}, "highest_filled_and_lowest_empty_level_from_the_upper_vacuum_eV": {"r²SCAN+rVV10": [-5.41, -2.42], "HSE06+rVV10": [-6.14, -2.23]}, "about": "This is the lowest form that was found from starts near the plain cut. One whose atoms have hopped to other sites could be lower.", "largest_move_as_the_opening_relaxed_A": 0.33}, "free_atom_moment_muB": {"r²SCAN+rVV10": 4.0, "HSE06+rVV10": 4.0, "rev-vdW-DF2": 4.0, "RPBE": 4.0}, "outcome": "From above the atom relaxes as far as it does from below, so no barrier was found on the way in. What holds it back is the depth of its minimum. In r²SCAN+rVV10 the opening holds the atom 4.8 eV more tightly than the perfect sheet does, so getting away costs more than passing.", "energies": {"barrier_from_above_eV": {"r²SCAN+rVV10": 0.0}, "binding_energy_eV": {"r²SCAN+rVV10": 5.18, "HSE06+rVV10": 4.72, "rev-vdW-DF2": 4.99, "RPBE": 4.59}, "deepest_minimum_over_the_solid_metal_eV": {"r²SCAN+rVV10": -0.29}, "deepest_minimum_over_an_adatom_on_the_perfect_sheet_eV": {"r²SCAN+rVV10": -4.78, "HSE06+rVV10": -4.73, "rev-vdW-DF2": -4.7, "RPBE": -4.74}}, "agreement": {"binding_energy": "The 4 functionals span 0.59 eV (11% of r²SCAN+rVV10's value), and agree on the sign."}, "landing_from_above": {"height_A": 0.0, "nearest_neighbours_A": {"N": [1.9]}, "guest_hirshfeld_moment_muB": 3.15, "guest_bader_charge_e": 0.92, "largest_move_of_a_sheet_atom_A": 0.3, "cell_moment_muB": {"r²SCAN+rVV10": 2.0, "HSE06+rVV10": 2.0, "rev-vdW-DF2": 2.0, "RPBE": 2.0}, "highest_filled_and_lowest_empty_level_from_the_upper_vacuum_eV": {"r²SCAN+rVV10": [-5.21, -3.57], "HSE06+rVV10": [-5.72, -3.49]}}, "structures": {"about": "Cartesian positions in Å, from r²SCAN+rVV10, of the guest and of 24 of the sheet's atoms about its way.", "cell": [[14.996, 0.0, 0.0], [-7.498, 12.987, 0.0], [0.0, 0.0, 14.0]], "empty": ["B -1.15 3.59 0.00", "N 0.00 2.84 0.00", "B 2.54 -2.80 0.00", "N 2.46 -1.42 0.00", "B 2.79 1.61 0.00", "N 3.77 0.70 0.00", "B 1.15 3.59 0.00", "N 2.49 2.91 0.01", "B 3.69 -0.80 0.00", "N -3.76 -3.61 0.00", "N -5.00 -1.45 0.00", "B -5.03 1.44 0.00", "N -3.77 0.70 0.00", "B -1.27 -5.08 0.00", "B -2.54 -2.80 0.00", "N -1.28 -3.61 0.00", "B -3.69 -0.80 0.00", "N -2.46 -1.42 0.00", "B -2.79 1.61 0.00", "B -3.77 3.64 -0.01", "N -2.49 2.91 -0.01", "B 1.27 -5.08 0.00", "B 0.00 -3.22 0.00", "N 1.28 -3.61 0.00"], "landing_from_above": ["Fe -0.90 -0.35 0.00", "B -1.20 3.54 0.00", "N 0.00 2.80 0.00", "B 2.48 -2.80 0.00", "N 2.44 -1.40 0.00", "B 2.81 1.61 0.00", "N 3.78 0.70 0.00", "B 1.16 3.57 0.00", "N 2.49 2.91 0.00", "B 3.69 -0.79 0.00", "N -3.75 -3.60 0.00", "N -5.00 -1.45 0.00", "B -5.01 1.44 0.00", "N -3.77 0.71 0.00", "B -1.25 -5.05 0.00", "B -2.50 -2.85 0.00", "N -1.26 -3.60 0.00", "B -3.74 -0.73 0.00", "N -2.47 -1.41 0.00", "B -2.55 1.43 0.00", "B -3.74 3.59 0.00", "N -2.49 2.84 0.00", "B 1.25 -5.03 0.00", "B -0.02 -2.92 0.00", "N 1.23 -3.58 0.00"]}, "run_times": ["relaxation with r²SCAN+rVV10 in our DFT code (2 atoms): 4 s on 8 vCPUs (AMD EPYC).", "starting structures, relaxed by the learned potential PET-MAD-S 1.6 (66 atoms): 75 s on 4 vCPUs (AMD EPYC).", "r²SCAN+rVV10 relaxations in our DFT code, with searches for lower electronic states, 23 runs (66 to 67 atoms): 25 to 1,082 s each on 16 vCPUs (AMD EPYC, AMD EPYC 9755, Intel Xeon).", "a search for resting places and paths, by the learned potential PET-MAD-S 1.6 (67 atoms): 188 s on 8 vCPUs (AMD EPYC).", "single points in our DFT code, with searches for lower electronic states, by r²SCAN+rVV10, rev-vdW-DF2, RPBE, 3 runs (1 to 67 atoms): 45 to 469 s each on 16 vCPUs (AMD EPYC, Intel Xeon).", "HSE06+rVV10 single point in our DFT code, started from r²SCAN+rVV10's, with searches for lower electronic states (67 atoms): 43 s on one H100.", "HSE06+rVV10 single point in our DFT code, started from r²SCAN+rVV10's, with searches for lower electronic states, 2 runs (1 to 66 atoms): 21 to 28 s each on one H200.", "r²SCAN+rVV10 relaxation of the solid metal in our DFT code (1 atoms): 9 s on 8 vCPUs (AMD EPYC)."]}